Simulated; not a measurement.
{"formula": "C12H12Br2CuN2", "space_group": "C2/c", "property": "band gap", "method": {"name": "HSE06, without phonons or spin–orbit coupling", "program": "dft", "known_error": "In our tests on 44 magnetic insulators of 3d metals, HSE06 missed the measured gap, mostly an edge of absorption, by 0.7 eV on average, and was usually too wide."}, "notes": ["The least direct gap is taken within one spin.", "Excitations within a partly filled d shell can absorb light far below this gap.", "Coordinates of k are in the reciprocal axes of the conventional cell.", "The remaining notes are on the crystal's structure and ground state.", "r²SCAN binds monovalent Cu in halides too weakly against divalent Cu and the metal, by 0.3 to 0.5 eV for each Cu atom in our tests against measurement. So it makes the real CuCl, CuBr and CuI unstable, and halides with less Cu too stable.", "r²SCAN+rVV10 can choose the wrong magnetic order, or give one to a crystal that really has none."], "caution": "The crystal's structure or ground state is in some doubt; see the notes after the results.", "values": {"band_gap_eV": 2.91, "gap_type": "between opposite spins", "valence_top_at": "zone-boundary point k = (0, 0, 0.5)", "conduction_bottom_at": "zone-boundary point k = (0.5, 0.5, 0)", "least_direct_gap_eV": 3.03, "least_direct_gap_at": "zone-boundary point k = (0.5, 0.5, 0)", "sizes_of_the_largest_moments_within_atomic_spheres_μB": {"Cu": 0.66}}, "structure": {"cell": {"a": 18.118, "b": 9.776, "c": 7.187, "beta": 108.14}, "sites": [["N", "8f", 0.067, 0.2334, 0.3867], ["H", "8f", 0.0578, 0.4234, 0.8363], ["H", "8f", 0.1554, 0.1215, 0.5704], ["H", "8f", 0.1793, 0.3184, 0.0118], ["H", "8f", 0.2387, 0.3258, 0.7021], ["H", "8f", 0.2107, 0.3899, 0.2492], ["H", "8f", 0.263, 0.426, 0.0859], ["Cu", "4e", 0, 0.0751, 0.25], ["C", "8f", 0.0386, 0.3584, 0.3234], ["C", "8f", 0.0809, 0.477, 0.3912], ["C", "8f", 0.1366, 0.2243, 0.5223], ["C", "8f", 0.1548, 0.4679, 0.5267], ["C", "8f", 0.1819, 0.338, 0.5948], ["C", "8f", 0.2045, 0.4092, 0.0952], ["Br", "8f", 0.0832, 0.1014, 0.9448]], "relaxed_in": "r²SCAN+rVV10", "starting_structure": "a measured one from the Crystallography Open Database"}, "ground_state": {"method": "r²SCAN+rVV10", "program": "dft", "energy_above_hull_meV_per_atom": 189, "band_gap_eV": 1.31, "magnetic_order": "ferromagnetic", "kind_of_order_is_decided_in_this_method": false}, "notes_on_the_results": {"notes": ["The valence top is in the majority spin, and the conduction bottom in the other.", "The remaining notes are on the crystal's structure and ground state.", "Its volume ends 6% smaller than in the measured structure from which it began. The calculation leaves out thermal and zero-point expansion.", "The magnetic order is undecided, since the lowest states are too close to rank with confidence.", "The gap depends on the order: in r²SCAN+rVV10 and on the same k-points, another state, with opposed spins and no net moment, has a gap that is 0.06 eV wider."]}, "run_times": {"this_property": ["HSE06 single point with band energies (58 atoms, 16 k-points, bands at 4 k-points, spin-polarised): 1.7 min on 32 vCPUs (Intel Xeon)."]}}